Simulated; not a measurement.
{"formula": "Rb4CrNp3S8", "space_group": "R-3m", "property": "Bader charges", "method": {"name": "r²SCAN+rVV10, with Bader's analysis of the density", "program": "our DFT code", "known_error": "In our tests on over 100 crystals, our DFT code's and VASP's mean charges of an element differed by 0.01 e in the median, and by about 0.3 e at most, in perchlorates, where our DFT code's match a calculation with all the electrons."}, "notes": ["A Bader charge is not an oxidation state: in a salt it's usually smaller, and in an alloy it also counts how the atoms share the space.", "Our own script averages the atoms' charges, and gives any maximum of the density on a bond between two like atoms of a non-metal or metalloid to those atoms.", "Electrons between the atoms, as in an electride, count as an atom's unless the density has a maximum there.", "The values leave out spin–orbit coupling.", "The remaining notes are on the crystal's structure and ground state.", "A partly filled 5f shell has several states in r²SCAN, and a calculation can end in one that is up to 0.1 eV per atom above the lowest, with another gap and another ranking of the magnetic orders.", "The ground state's moments on neptunium are the spins alone, without the orbital moments that spin–orbit coupling brings. The real moments on neptunium, and their order, may be quite different, or they may vanish.", "r²SCAN puts the filled 5f levels of neptunium too high and the empty ones too low, which can close a gap, and then makes its magnetic order unreliable.", "r²SCAN+rVV10 can give a metal moments that are too large, or that the real one lacks, and can choose the wrong order."], "caution": "The crystal's structure or ground state is in some doubt; see the notes after the results.", "structure": {"cell": {"a": 8.061, "c": 22.874}, "sites": [["Rb", "3a", 0, 0, 0], ["Rb", "9e", 0.5, 0, 0], ["Cr", "3b", 0, 0, 0.5], ["Np", "9d", 0.5, 0, 0.5], ["S", "6c", 0, 0, 0.2339], ["S", "18h", 0.1566, 0.8434, 0.563]], "relaxed_in": "r²SCAN+rVV10", "starting_structure": "a calculated one from the Alexandria database"}, "values": {"mean_charges_e": {"Rb": 0.79, "Cr": 1.38, "Np": 1.9, "S": -1.28}, "mean_basin_volumes_Å3": {"Rb": 27.2, "Cr": 11.9, "Np": 20.8, "S": 30.8}}, "ground_state": {"method": "r²SCAN+rVV10", "program": "our DFT code", "energy_above_hull_meV_per_atom": 50, "magnetic_order": "ferromagnetic", "kind_of_order_is_decided_in_this_method": false}, "notes_on_the_results": {"notes": ["The remaining notes are on the crystal's structure and ground state.", "The magnetic order is undecided, since the lowest states are too close to rank with confidence.", "The Cr ions lie on a symmetry axis and, by a rough count from the net moment, may have their d level partly filled, and no run started from a Jahn–Teller distortion that alternates from ion to ion. So r²SCAN+rVV10 could have missed a gap that needs such a distortion, or an order of the orbitals or charges.", "The ground state's bands, in r²SCAN+rVV10, touch or overlap only slightly, and that functional can close a real gap.", "A further run with spin–orbit coupling ended with markedly other moments than the ground state's, which may or may not be the coupling's doing."]}, "run_times": {"this_property": ["Our DFT code, r²SCAN+rVV10 single point with Bader charges (16 atoms, 784 k-points, spin-polarised): 5.1 min on 16 vCPUs (Intel Xeon)."]}}